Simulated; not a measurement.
{"formula": "PdSe", "space_group": "P4_2/mbc", "property": "relaxed structure and ground state", "method": {"name": "HSEsol", "program": "dft", "in_general": "The crystal is relaxed with density functional theory in a plane-wave PAW code, using HSEsol, a hybrid of PBEsol with a quarter of exact exchange at short range, with spin. DFT starts from a learned potential's guess (PET-MAD or PET-OMat) where that lies near the starting structure, and from the starting structure too where the guess goes far. A few collinear magnetic orders are tried wherever a moment survives, and the relaxation keeps the starting symmetry unless such an order lowers it. All this is at 0 K, for perfectly ordered crystals, without zero-point energy, spin–orbit coupling, a Hubbard U or long-range dispersion forces. Here r²SCAN relaxes each crystal first and searches its magnetic orders. HSEsol then relaxes it again on a coarser k-mesh, and its energy is corrected to the usual mesh by the change that r²SCAN shows between the two. In HSE06, where we tested it, that leaves an error of about 2 meV per atom in an insulator, and up to 20 in a metal. Where both functionals give a crystal no moments and a gap of over 0.15 eV, and r²SCAN shows that the coarser mesh displaces its structure, that is corrected in the same way.", "caveats": ["HSEsol keeps HSE06's screening length, which HSE06's authors chose partly by its agreement with 13 solids' measured band gaps, and this crystal may have been among them."]}, "structure": {"cell": {"a": 11.516, "c": 6.987}, "sites": [["Pd", "8g", 0.1129, 0.6129, 0.25], ["Pd", "8h", 0.0452, 0.1321, 0], ["Pd", "8h", 0.2314, 0.3586, 0], ["Se", "8g", 0.4036, 0.9036, 0.25], ["Se", "16i", 0.1105, 0.8234, 0.2233]], "relaxed_in": "HSEsol", "starting_structure": "a measured one from the Crystallography Open Database", "before_relaxation": {"space_group": "P4_2/mbc", "cell": {"a": 11.565, "c": 6.998}, "sites": [["Pd", "8g", 0.1126, 0.6126, 0.25], ["Pd", "8h", 0.0451, 0.1307, 0], ["Pd", "8h", 0.2318, 0.3578, 0], ["Se", "8g", 0.4033, 0.9033, 0.25], ["Se", "16i", 0.1101, 0.823, 0.2248]]}}, "values": {"volume_Å3_per_atom": 19.3, "density_g_per_cm3": 7.97, "formation_energy_eV_per_atom": -0.52, "band_gap_eV": 0.94, "least_direct_gap_eV": 1.01, "magnetic_order": "none"}, "measured": ["Measured at 153 K: a = 11.565 Å and c = 6.998 Å (Zeitschrift für Kristallographie - New Crystal Structures 216, 485, 2001; COD 8101145). The relaxed volume is 1.0% smaller. In the measured cell, the relaxed fractional coordinates put every atom within 0.02 Å of its measured place."], "notes_on_the_results": {"notes": ["Relaxed PdSe: space group P4_2/mbc, 48 atoms in the primitive cell, 19.30 Å³ per atom, 7.97 g/cm³", "Neighbours: Pd1 has 4 Se (2 at 2.42 and 2 at 2.43 Å) [PdSe₄ square, angles 81 to 94°]. Pd2 has 4 Se (2 at 2.43 and 2 at 2.47 Å) [PdSe₄ square, angles 80 to 103°]. Pd3 has 4 Se (2 at 2.39 and 2 at 2.43 Å) [PdSe₄ square, angles 80 to 94°]. Se1 has 4 Pd (2 at 2.39 and 2 at 2.42 Å). Se2 has 4 Pd (3 at 2.43 and 1 at 2.47 Å). The shortest Pd–Pd distance is 3.22 Å.", "Formation energy: −0.520 eV per atom, from fcc Pd (space group Fm-3m, ferromagnetic in the lowest state that our search found in HSEsol, unlike the real metal) and trigonal Se (space group P3_121).", "Magnetism: no moments. No lower state with moments came from a search in r²SCAN, or from a start with high spins in HSEsol.", "r²SCAN had relaxed the crystal to 20.08 Å³ per atom.", "Band gap (HSEsol): 0.94 eV, indirect, from Z to a point near k = (0.47, 0, 0.5). At their nearest, the two edges' k-points lie 0.25 Å⁻¹ apart. The least direct gap is 1.01 eV, at a point near k = (0.42, 0, 0.5). On this structure r²SCAN's gap is 0.43 eV, from Γ to a point near k = (0.47, 0, 0.5), and its least direct gap is 0.56 eV. Here k is in the reciprocal axes of the conventional cell."]}, "run_times": {"this_calculation": ["The learned potential PET-MAD, first guess at the structure, which DFT may not use (48 atoms): 14 s on 4 vCPUs (AMD EPYC).", "r²SCAN single point, 5 runs (48 atoms): from 41 s (2 k-points) to 2.2 min (64 k-points) on 4 vCPUs (Intel Xeon), summing to 7.5 min.", "r²SCAN single point, 2 runs (48 atoms, 64 k-points): 27 to 28 s each on 16 vCPUs (AMD EPYC).", "r²SCAN relaxation, 2 runs (48 atoms): 69 s (2 k-points, 4 steps) and 2.0 min (24 k-points, 5 steps) on 4 vCPUs.", "r²SCAN relaxation (48 atoms, 64 k-points, 5 steps): 57 s on 16 vCPUs (AMD EPYC).", "HSEsol single point, 3 runs (48 atoms, 2 k-points): 3.4 to 6.7 min each on 16 vCPUs (AMD EPYC), summing to 14 min.", "HSEsol single point, 3 runs (48 atoms): from 1.8 min (4 k-points) to 11 min (2 k-points, spin-polarised) on 32 vCPUs, summing to 20 min.", "PBEsol+U single point (48 atoms, 4 k-points, spin-polarised): 27 s on 4 vCPUs (AMD EPYC 9R45).", "HSEsol relaxation (48 atoms, 2 k-points, 5 steps): 11 min on 16 vCPUs (AMD EPYC).", "r²SCAN single point with band energies, 3 runs (48 atoms, 24 k-points): from 20 s (bands at 8 k-points) to 28 s (bands at 24 k-points) on 16 vCPUs (AMD EPYC), summing to 72 s.", "HSEsol single point with band energies (48 atoms, 4 k-points, bands at 7 k-points): 5.8 min on 32 vCPUs (AMD EPYC).", "Together these used 22 vCPU-hours."]}}